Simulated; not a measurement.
{"formula": "Tl2VF6", "space_group": "Immm", "property": "relaxed structure and formation energy", "method": {"name": "r²SCAN+U (U = 1 eV on V)", "program": "our DFT code", "known_error": "On oxides and halides with a U in our tests, it missed measured formation enthalpies by 0.03 eV per atom and volumes by 1% on average. Its competing phases and elements may have used any of our builds. Put on one zero, their energies agreed within 0.13 meV per atom in nine of ten, but about one magnetic run in fifty ended in another state."}, "notes": ["A learned potential took the relaxation's first steps, and DFT finished it. No distortion of lower symmetry was looked for, except any that an order of spins or orbitals brings, so the crystal may be unstable against one.", "The values with spin–orbit coupling rest on a further run, with no atom moved and the spins started along c. All the others leave it out. In our tests on six compounds, our DFT code and VASP differed by 0.01 eV per atom on average in the coupling's effect on the formation energy.", "The hull is built from a list of measured and predicted phases of these elements, in the same method. Most of those were relaxed by a learned potential and then loosely by DFT, which in a few left the potential's cell as it was.", "The energies of the metals with a U, and of O₂, F₂ and Cl₂, each have a shift that is fitted to measured formation enthalpies.", "In our tests on fluorides of Cr and Co, the method favoured the metal's higher valence by about 0.2 eV per metal atom, which bears on the energy above the hull.", "A label such as F1 counts that element's sites, in the structure's order.", "The formation energy is relative to hcp Tl, V's fitted energy and F₂'s fitted energy.", "In our tests on five chlorides and bromides, the gap in r²SCAN with a U was up to 1.5 eV too narrow. We have tested no fluoride, whose gap may be several eV too narrow.", "r²SCAN+U can choose the wrong magnetic order, or give one to a crystal that really has none.", "A U can give moments to a compound with one d electron that really has none, as it does the metal SrVO₃, and VO₂, whose ions really pair.", "With a U, an order of the d orbitals can distort a crystal far more than it really does."], "caution": "Some of these results are doubtful; see the notes after them.", "structure": {"cell": {"a": 5.939, "b": 5.96, "c": 8.756}, "sites": [["Tl", "4i", 0, 0, 0.2511], ["V", "2b", 0, 0.5, 0.5], ["F", "4j", 0.5, 0, 0.2139], ["F", "8n", 0.2848, 0.2217, 0]], "relaxed_in": "r²SCAN+U (U = 1 eV on V)", "before_relaxation": {"source": "a calculated one from the Materials Project", "space_group": "Fm-3m", "cell": {"a": 8.491}, "sites": [["Tl", "8c", 0.25, 0.25, 0.25], ["V", "4a", 0, 0, 0], ["F", "24e", 0.2184, 0, 0]]}}, "values": {"formation_energy_eV_per_atom": -2.623, "energy_above_hull_meV_per_atom": 15, "band_gap_eV": 1.3, "gap_is_direct": false, "least_direct_gap_eV": 1.44, "density_g_per_cm3": 6.15, "volume_Å3_per_atom": 17.22, "magnetic_order": "ferromagnetic", "kind_of_order_is_decided_in_this_method": false, "net_moment_μB_per_formula_unit": 1.0, "formation_energy_with_spin_orbit_eV_per_atom": -2.577, "band_gap_with_spin_orbit_eV": 1.29, "dimensions_of_bonding": 3, "is_polar": false, "nearest_neighbours_Å": {"V–F": 1.84, "Tl–F": 2.99}, "neighbours": {"Tl": "12 F at 2.99 to 3.07 Å [TlF₁₂ cuboctahedron]", "V": "6 F (4 at 1.84 and 2 at 1.87 Å) [VF₆ octahedron]", "F1": "1 V at 1.87 Å and 4 Tl (2 at 2.99 and 2 at 3.00 Å)", "F2": "1 V at 1.84 Å and 4 Tl (2 at 3.02 and 2 at 3.07 Å)"}, "shortest_distances_of_other_pairs_Å": {"Tl–V": 3.69}, "lowest_mixture_of_other_formulas": [{"formula": "TlVF5", "space_group": "P2_12_12_1", "share_of_atoms": 0.556, "formation_energy_eV_per_atom": -2.789, "structure_is_by_analogy": true}, {"formula": "Tl3VF6", "space_group": "P2_1/c", "share_of_atoms": 0.318, "formation_energy_eV_per_atom": -2.471, "structure_is_from": "Alexandria"}, {"formula": "Tl3F5", "space_group": "Pnma", "share_of_atoms": 0.127, "formation_energy_eV_per_atom": -2.02, "structure_is_from": "Alexandria"}], "energy_above_that_mixture_meV_per_atom": -33}, "notes_on_the_results": {"notes": ["Another state ties with parallel spins, which are shown by convention.", "The lowest orders that were compared lie within 1 meV per magnetic atom of each other, so in this method the crystal would order only below about 10 K, if at all, unless other pairs of spins couple more strongly.", "In a separate calculation of its elastic constants at 0 K, a strain lowered the structure's energy, so it came out mechanically unstable. These values are for it undistorted.", "The crystal's structure is within 0.1 Å of space group I4/mmm.", "The crystal's relaxation began in space group Fm-3m with 9 atoms in the primitive cell, and didn't keep that symmetry.", "Through its 12 F, Tl shares faces with 6 Tl and 4 V, and corners with 12 Tl. Through its 6 F, V shares faces with 8 Tl.", "The crystal lies 15 meV per atom above another structure of this formula, one from OQMD in space group C2/m. That structure has a formation energy of −2.638 eV per atom and 16.0 Å³ per atom, and is listed with 9 atoms in its primitive cell. On its own mesh of k-points, that structure's gap is 1.3 eV in r²SCAN+U (a full calculation may find another magnetic order, and a gap that differs by about 1 eV).", "The magnetic order is undecided, since the lowest states are too close to rank with confidence.", "The gap depends on the order: in r²SCAN+U and on the same k-points, another state, with opposed spins and no net moment, has a gap that is 0.08 eV wider.", "Occupations of the d shells' natural orbitals, out of 1 for each spin, with U = 1 eV on V: V, majority 0.99, 0.31, 0.28, 0.19, 0.18 and minority 0.27, 0.26, 0.16 × 2, 0.12.", "The electrons with a U may settle in several states, and this is the lowest that a search found in this cell. The orbitals with a U have less symmetry than the starting structure, and the atoms were free to follow.", "The band gap is indirect, from the zone-boundary point k = (0.5, 0.5, 0.5) to Γ. Both edges of the gap belong to the majority spin. The least direct gap within one spin lies at the zone-boundary point k = (0.5, 0, 0.5). Here k is in the reciprocal axes of the conventional cell."]}, "run_times": {"relaxation_and_ground_state": ["Our DFT code, r²SCAN+U single point (9 atoms, 4×4×4 k-mesh, spin-polarised): 18 s on 4 vCPUs (Intel Xeon).", "Our DFT code, r²SCAN+U search for the lowest filling of the orbitals, 3 runs (9 atoms, 16 k-points, spin-polarised, light settings): 10 s to 2.1 min each on 4 vCPUs (Intel Xeon), summing to 4.2 min.", "Our DFT code, r²SCAN+U single point, 15 runs: from 8 s (9 atoms, 48 k-points, light settings) to 25 s (18 atoms, 24 k-points, spin-polarised, light settings) on 4 vCPUs (Intel Xeon), summing to 3.9 min.", "Our DFT code, r²SCAN+U relaxation, 3 runs (9 atoms, spin-polarised): from 19 s (72 k-points, 2 steps) to 1.9 min (4×4×4 k-mesh, 11 steps) on 4 vCPUs (Intel Xeon), summing to 3.2 min.", "Our DFT code, r²SCAN+U relaxation, 3 runs (spin-polarised, 2 steps): from 6 s (9 atoms, 300 k-points) to 16 s (9 atoms, 245 k-points) on 16 vCPUs, summing to 30 s.", "Our DFT code, r²SCAN+U single point with band energies, 2 runs (9 atoms, 300 k-points, spin-polarised): 8 s (bands at 26 k-points) and 20 s (bands at 93 k-points) on 16 vCPUs (Intel Xeon).", "Our DFT code, r²SCAN+U single point with band energies (9 atoms, 48 k-points, bands at 15 k-points, spin-polarised): 17 s on 4 vCPUs (Intel Xeon).", "Our DFT code, r²SCAN+U+SOC single point with band energies (9 atoms, 48 k-points, bands at 15 k-points): 35 s on 4 vCPUs (Intel Xeon).", "Together these used 65 vCPU-minutes."]}}